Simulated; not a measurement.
{"material": "an amorphous solid of 66.8% SiO₂, 33.2% Li₂O by moles", "nominal_atomic_percent": {"Li": 22.13, "O": 55.6, "Si": 22.27}, "how_its_cells_were_made": "The learned potential PET-MAD-S 1.6 cooled 6 melts of about 100 atoms (starting temperature 3200 to 4200 K) at 89 to 120 K/ps, with its pressure corrected to DFT's, to 45% of their starting temperature, and then to 300 K in a few ps. VASP, in r²SCAN+rVV10 without spin, then relaxed each glass's atoms and volume at 0 K. Springs kept the hot anions from pairing. So fast a quench leaves more disorder than a real glass has, and the composition may really crystallise or unmix.", "cell": "Number 2 of 6. One cell's values scatter about the glass's.", "atoms_in_the_cell": {"Li": 22, "O": 55, "Si": 22}, "structure": {"method": "A learned potential's quench, last relaxed in r²SCAN+rVV10 by our DFT code.", "cubic_cell_side_angstrom": 10.522, "positions_angstrom": {"Li": [[2.09, 7.36, 0.73], [2.02, 6.67, 7.94], [7.53, 2.44, 7.25], [4.56, 2.0, 5.4], [0.68, 9.74, 4.3], [6.92, 8.7, 3.94], [2.69, 9.32, 8.4], [3.36, 2.5, 9.11], [6.85, 7.17, 0.96], [1.5, 5.17, 2.84], [3.83, 3.4, 3.52], [0.43, 1.93, 9.58], [1.73, 4.6, 10.34], [10.49, 2.86, 1.81], [1.5, 2.62, 4.42], [5.28, 4.06, 7.41], [1.01, 8.76, 6.57], [8.97, 9.35, 2.53], [8.99, 9.5, 5.83], [8.76, 10.46, 8.59], [3.78, 0.65, 0.07], [2.29, 7.56, 4.05]], "O": [[3.6, 0.63, 8.61], [0.66, 7.81, 4.9], [8.5, 4.04, 9.42], [8.44, 5.71, 0.95], [0.15, 10.51, 5.97], [8.72, 8.52, 4.24], [8.24, 8.96, 7.37], [8.72, 6.53, 8.54], [0.91, 8.13, 8.4], [6.29, 4.3, 0.34], [1.67, 3.28, 8.95], [2.22, 4.88, 6.86], [7.12, 0.7, 1.16], [2.28, 4.34, 4.23], [7.96, 1.54, 3.5], [8.93, 1.99, 5.89], [4.63, 0.19, 6.14], [5.2, 9.69, 0.28], [2.73, 0.08, 1.75], [5.95, 10.09, 8.32], [9.82, 1.34, 8.2], [7.06, 8.76, 2.03], [8.35, 3.03, 1.33], [5.89, 2.73, 2.32], [7.83, 4.54, 6.98], [0.64, 1.43, 0.79], [5.25, 8.35, 5.13], [6.48, 6.03, 5.35], [4.94, 5.43, 8.6], [6.86, 8.0, 9.56], [7.93, 3.93, 4.44], [3.14, 9.57, 4.19], [10.36, 4.69, 7.69], [3.71, 6.31, 5.26], [4.26, 2.47, 0.19], [3.36, 1.66, 3.86], [4.41, 3.81, 5.66], [0.15, 7.13, 0.35], [5.68, 2.11, 7.53], [2.94, 8.69, 6.64], [10.31, 2.77, 3.7], [2.73, 6.72, 2.35], [5.28, 6.57, 3.14], [1.25, 9.44, 0.08], [0.24, 9.89, 2.51], [0.42, 4.71, 1.26], [4.86, 6.67, 0.59], [0.94, 2.55, 6.47], [4.28, 8.04, 9.02], [10.02, 6.6, 2.86], [4.13, 4.52, 1.88], [2.63, 6.19, 9.81], [5.14, 10.46, 2.76], [9.13, 6.12, 5.29], [9.23, 8.9, 9.72]], "Si": [[3.14, 4.76, 5.5], [4.2, 6.42, 9.55], [10.04, 6.01, 1.36], [1.19, 3.79, 7.53], [4.93, 0.71, 7.71], [1.09, 0.02, 1.35], [7.85, 5.18, 5.45], [5.17, 6.76, 4.76], [8.24, 8.07, 8.65], [5.55, 8.96, 9.38], [8.9, 2.59, 4.36], [9.78, 7.31, 4.34], [6.15, 9.97, 1.58], [7.89, 4.27, 0.37], [5.09, 3.46, 1.07], [0.26, 8.4, 9.82], [8.87, 4.99, 8.16], [3.57, 0.26, 3.13], [7.32, 2.0, 2.1], [3.95, 9.31, 5.63], [10.29, 1.37, 6.67], [4.18, 6.17, 2.0]]}}, "density": {"method": "The volume that VASP's r²SCAN+rVV10 gave after the learned potential's quench.", "known_error": "It was 4% from the measured density (root mean square) in 45 oxide glasses and dense films.", "g_per_cm3": 2.35}, "thermal_conductivity": {"method": "Calculated by the harmonic theory of Allen and Feldman, in r²SCAN+rVV10 without spin, by our plane-wave PAW DFT code. That relaxed the cell's atoms again at its volume, to 0.003 eV/Å, and found its force constants by perturbation theory, at 500 eV and Γ. They were interpolated to 4×4×4 wavevectors, with the long-ranged forces of the Born charges. A mode's diffusivity sums its couplings to the others by the heat flux, and we gave that sum's delta function a Gaussian's standard deviation of 1.4 meV, which is four spacings of the lower half of the modes. The modes have Bose–Einstein statistics, and the structure is frozen at every temperature. Anharmonicity, the long free paths of sound waves, any electrons' heat and a film's interfaces are left out.", "known_error": "It usually reads low, and it failed its check on films. For about 55 bulk oxide glasses at room temperature, it gave a median 0.8 of the measured value, and 0.65 to 1.1 for eight in ten. About a quarter of those were measured as diffusivities, which we multiplied by our own heat capacities. For 19 oxide and nitride films the median was 0.8 too, but that range was 0.5 to 1.6, and it predicted the changes between one laboratory's films no better than assuming none. In–Zn and In–Ga–Zn oxides read 0.45 to 0.75, and no oxide of Hf or Zr could be checked. Other temperatures are nearly unchecked, and the cold values can be much lower still, as Si₃N₄'s was at 100 K.", "at_300_k_w_per_m_k": 1.09, "along_x_y_and_z_at_300_k_w_per_m_k": [1.01, 1.09, 1.18], "by_temperature_w_per_m_k": {"100 K": 0.512, "150 K": 0.739, "200 K": 0.898, "250 K": 1.01, "300 K": 1.09, "400 K": 1.2, "500 K": 1.26, "600 K": 1.3}}, "dielectric_response": {"method": "Perturbation theory in r²SCAN+rVV10 by our DFT code, on a shifted 2×2×2 mesh, with the ions' part from the harmonic modes at Γ. One soft mode can dominate that part in a cell.", "known_error": "These weren't themselves checked against measurements. In 356 oxide cells both constants were a median 2% above those of a method in VASP, whose static constant erred by about 25% against measured oxides. That one was 1.6 to 1.8 times too high for five of nine films with much La or Zr, and only 0.4 to 0.6 of the four highest measured constants, those of Nb₂O₅, SrTa₂O₆, LaLuO₃ and a bismuth borate.", "electronic_dielectric_constant": 2.39, "static_dielectric_constant": 6.34, "mean_born_charges_e": {"Li": 1.05, "O": -1.64, "Si": 3.06}}, "run_times": ["r²SCAN+rVV10 relaxation, perturbation theory with a field and Allen–Feldman sums in our DFT code (99 atoms): 335 s on 16 vCPUs (AMD EPYC)."]}